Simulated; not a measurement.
{"formula": "BaIrGe2", "space_group": "Cmcm", "property": "Bader charges", "method": {"name": "r²SCAN, with Bader's analysis of the density", "program": "our DFT code", "known_error": "In our tests on over 100 crystals, our DFT code's and VASP's mean charges of an element differed by 0.01 e in the median, and by about 0.3 e at most, in perchlorates, where our DFT code's match a calculation with all the electrons."}, "notes": ["Sites are numbered by element in the order of the structure's list, and are given only where an element's atoms differ by 0.05 e or more.", "A Bader charge is not an oxidation state: in a salt it's usually smaller, and in an alloy it also counts how the atoms share the space.", "Our own script averages the atoms' charges, and gives any maximum of the density on a bond between two like atoms of a non-metal or metalloid to those atoms.", "Electrons between the atoms, as in an electride, count as an atom's unless the density has a maximum there.", "The values leave out spin–orbit coupling."], "caution": "The crystal's structure or ground state is in some doubt; see the notes after the results.", "structure": {"cell": {"a": 4.729, "b": 17.648, "c": 4.385}, "sites": [["Ba", "4c", 0, 0.1057, 0.25], ["Ir", "4c", 0, 0.3164, 0.25], ["Ge", "4c", 0, 0.4565, 0.25], ["Ge", "4c", 0, 0.7513, 0.25]], "relaxed_in": "r²SCAN", "starting_structure": "a calculated one from the Open Quantum Materials Database"}, "values": {"mean_charges_e": {"Ba": 1.26, "Ir": -1.07, "Ge": -0.1}, "charges_of_unlike_sites_e": {"Ge1": -0.45, "Ge2": 0.26}, "mean_basin_volumes_Å3": {"Ba": 25.0, "Ir": 24.4, "Ge": 21.0}}, "ground_state": {"method": "r²SCAN", "program": "our DFT code", "energy_above_hull_meV_per_atom": 82, "magnetic_order": "none"}, "notes_on_the_results": {"notes": ["The remaining notes are on the crystal's structure and ground state.", "Another structure of this formula, one from Alexandria in space group Cmcm too but with its atoms arranged differently, lies 19 meV per atom below the crystal."]}, "run_times": {"this_property": ["Our DFT code, r²SCAN single point with Bader charges (8 atoms, 448 k-points): 37 s on 4 vCPUs (Intel Xeon)."]}}